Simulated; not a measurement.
{"formula": "La2Cu3Si", "space_group": "Fmmm", "property": "relaxed structure and formation energy", "method": {"name": "r²SCAN", "program": "dft", "known_error": "On alloys and other crystals with few anions or none in our tests, it missed measured formation enthalpies by 0.05 eV per atom and volumes by 1.5% on average. Its competing phases and elements may have used any of our builds. Put on one zero, their energies agreed within 0.13 meV per atom in nine of ten, but about one magnetic run in fifty ended in another state."}, "notes": ["A learned potential took the relaxation's first steps, and DFT finished it. No distortion of lower symmetry was looked for, except any that an order of spins or orbitals brings, so the crystal may be unstable against one.", "The hull is built from a list of measured and predicted phases of these elements, in the same method. Most of those were relaxed by a learned potential and then loosely by DFT, which in a few left the potential's cell as it was.", "In our tests the cohesive energies of 22 transition metals missed by 0.4 eV per atom on average, and a compound carries its elements' errors in proportion.", "The states at the Fermi level are averaged over about 0.1 eV.", "A label such as La1 counts that element's sites, in the structure's order.", "The formation energy is relative to double hcp La, fcc Cu and diamond Si.", "Our list of phases has no other structure of this formula, so none was compared."], "values": {"formation_energy_eV_per_atom": -0.391, "energy_above_hull_meV_per_atom": 41, "cohesive_energy_eV_per_atom": 4.43, "band_gap_eV": 0.0, "states_at_fermi_level_per_eV_per_atom": 0.65, "unenhanced_sommerfeld_coefficient_mJ_per_K2_per_mol_of_atoms": 1.54, "density_g_per_cm3": 6.48, "volume_Å3_per_atom": 21.21, "magnetic_order": "none", "dimensions_of_bonding": 3, "is_polar": false, "nearest_neighbours_Å": {"Cu–Si": 2.39, "La–Cu": 3.16}, "neighbours": {"La1": "8 Cu (4 at 3.16 and 4 at 3.17 Å) and 4 Si at 3.20 Å", "La2": "10 Cu (2 at 3.16, 4 at 3.17 and 4 at 3.23 Å), 2 Si at 3.22 Å and 1 La at 3.84 Å", "Cu1": "1 Si at 2.42 Å, 2 Cu at 2.53 Å and 6 La (2 at 3.16 and 4 at 3.17 Å)", "Cu2": "1 Si at 2.39 Å, 2 Cu at 2.50 and 2.53 Å and 6 La (2 at 3.16, 2 at 3.17 and 2 at 3.23 Å)", "Si": "3 Cu (2 at 2.39 and 1 at 2.42 Å) and 6 La (4 at 3.20 and 2 at 3.22 Å)"}, "lowest_mixture_of_other_formulas": [{"formula": "LaCu2", "space_group": "P6/mmm", "share_of_atoms": 0.5, "formation_energy_eV_per_atom": -0.195, "structure_is_from": "the Materials Project"}, {"formula": "LaCuSi", "space_group": "P6_3/mmc", "share_of_atoms": 0.5, "formation_energy_eV_per_atom": -0.669, "structure_is_from": "the Materials Project"}], "energy_above_that_mixture_meV_per_atom": 41}, "structure": {"cell": {"a": 8.102, "b": 8.56, "c": 14.677}, "sites": [["La", "8f", 0.25, 0.25, 0.25], ["La", "8g", 0.2369, 0, 0], ["Cu", "8i", 0, 0, 0.1709], ["Cu", "16m", 0, 0.2438, 0.415], ["Si", "8i", 0, 0, 0.3356]], "relaxed_in": "r²SCAN", "before_relaxation": {"source": "a calculated one from the Alexandria database", "space_group": "Fmmm", "cell": {"a": 8.007, "b": 8.616, "c": 14.848}, "sites": [["La", "8f", 0.25, 0.25, 0.25], ["La", "8g", 0.2386, 0, 0], ["Cu", "8i", 0, 0, 0.1711], ["Cu", "16m", 0, 0.2433, 0.415], ["Si", "8i", 0, 0, 0.3353]]}}, "notes_on_the_results": {"notes": ["The relaxed crystal is itself among the listed phases, one from Alexandria.", "No lower state came from starting with parallel or opposed spins."]}, "run_times": {"relaxation_and_ground_state": ["The learned potential PET-MAD, first guess at the structure, which DFT may not use (12 atoms): 13 s on 4 vCPUs (Intel Xeon).", "r²SCAN single point, 7 runs (12 atoms): from 11 s (147 k-points, light settings) to 31 s (147 k-points, spin-polarised, light settings) on 4 vCPUs (AMD EPYC), summing to 2.6 min.", "r²SCAN single point, 5 runs: from 14 s (12 atoms, 360 k-points) to 26 s (24 atoms, 72 k-points, spin-polarised, light settings) on 16 vCPUs (AMD EPYC), summing to 94 s.", "r²SCAN relaxation (12 atoms, 189 k-points, 5 steps): 15 s on 16 vCPUs (AMD EPYC).", "r²SCAN single point with band energies (12 atoms, 192 k-points, bands at 160 k-points): 20 s on 16 vCPUs (AMD EPYC).", "Together these used 46 vCPU-minutes."]}}